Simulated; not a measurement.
{"formula": "Mg2B24C", "space_group": "P-4n2", "property": "Seebeck coefficient against doping and temperature", "of": {"carriers": "holes"}, "method": {"name": "Boltzmann equation at a constant relaxation time, on HSE06's bands with spin–orbit coupling, as our own script fitted them to its levels and r²SCAN's", "program": "The DFT code and BoltzTraP2 26.3.1", "known_error": "In our only tests with gaps over 1 eV in r²SCAN, on three oxides and TiCoSb, whose gaps reach 2.2 eV, it fell short of all 14 measured coefficients, typically by a third. Our checks add no k-points between the lines that a note describes, so a value can occasionally be off by several times what they show, above all where many bands cross near an edge, as in a supercell."}, "notes": ["Each mass is that of one parabolic band with as many holes and the same conductivity or Seebeck coefficient.", "The values without an axis are for grains of all orientations side by side.", "While one sign of carrier conducts, the coefficient depends on how the relaxation time changes with energy, and not on its length. The second set of values has scattering in proportion to the density of states, which in doped crystals missed measurements by more, nearly always falling short, and sometimes had the wrong sign.", "The highest power factor is sought among the dopings of 10¹⁷ to 10²¹ per cm³ that give the coefficient the carriers' own sign, and leave the Fermi level within 0.5 eV of the gap.", "Doping only moves the Fermi level in the static crystal's bands, which is crude at 10²¹ per cm³. Phonon drag and polarons are left out, and whether the crystal can be so doped or so heated isn't calculated.", "The remaining notes are on the crystal's structure and ground state.", "The gap in r²SCAN is typically 20 to 30% too narrow, by our tests."], "values": {"net_doping_per_cm3": [1e+18, 1e+19, 1e+20, 1e+21], "seebeck_coefficient_microvolt_per_K": {"300 K": [618, 422, 242, 81], "600 K": [715, 517, 321, 132], "900 K": [756, 558, 360, 166]}, "seebeck_coefficient_with_scattering_by_density_of_states_microvolt_per_K": {"300 K": [479, 287, 139, 63], "600 K": [635, 438, 252, 101], "900 K": [701, 503, 308, 130]}, "seebeck_coefficient_by_axis_microvolt_per_K": {"a": {"300 K": [592, 396, 219, 77], "600 K": [702, 504, 309, 130], "900 K": [752, 554, 357, 169]}, "c": {"300 K": [639, 443, 259, 83], "600 K": [724, 526, 328, 133], "900 K": [759, 560, 362, 165]}}, "conductivity_over_relaxation_time_1e18_per_ohm_m_s": {"300 K": [0.029, 0.29, 2.9, 30], "600 K": [0.029, 0.29, 2.9, 28], "900 K": [0.027, 0.27, 2.7, 25]}, "conductivity_over_relaxation_time_by_axis_1e18_per_ohm_m_s": {"a": {"300 K": [0.02, 0.2, 1.8, 16], "600 K": [0.016, 0.16, 1.6, 15], "900 K": [0.015, 0.15, 1.5, 14]}, "c": {"300 K": [0.048, 0.48, 5.0, 58], "600 K": [0.053, 0.53, 5.3, 54], "900 K": [0.051, 0.51, 5.1, 49]}}, "fermi_level_below_the_valence_band_top_eV": {"300 K": [-0.1, -0.04, 0.03, 0.14], "600 K": [-0.28, -0.16, -0.03, 0.13], "900 K": [-0.48, -0.3, -0.12, 0.1]}, "conductivity_mass_in_electron_masses": {"300 K": [0.97, 0.97, 0.98, 0.95], "600 K": [0.98, 0.98, 0.99, 1.0], "900 K": [1.1, 1.1, 1.1, 1.1]}, "seebeck_mass_in_electron_masses": {"300 K": [2.6, 2.7, 3.0, 2.8], "600 K": [2.8, 2.8, 2.8, 2.6], "900 K": [2.6, 2.6, 2.5, 2.4]}, "highest_power_factor_over_relaxation_time_1e10_W_per_m_K2_s": {"300 K": 25, "600 K": 51, "900 K": 70}, "doping_at_that_power_factor_per_cm3": {"300 K": 4e+20, "600 K": 7e+20, "900 K": 9e+20}, "seebeck_coefficient_at_that_power_factor_microvolt_per_K": {"300 K": 137, "600 K": 166, "900 K": 173}, "gap_of_these_bands_eV": 3.39}, "structure": {"cell": {"a": 8.947, "c": 5.077}, "sites": [["Mg", "2a", 0, 0, 0], ["Mg", "2c", 0, 0.5, 0.25], ["B", "8i", 0.0778, 0.2407, 0.9153], ["B", "8i", 0.0797, 0.3252, 0.5985], ["B", "8i", 0.0926, 0.7692, 0.0874], ["B", "8i", 0.0985, 0.6938, 0.4164], ["B", "8i", 0.116, 0.1283, 0.6245], ["B", "8i", 0.2354, 0.2514, 0.4149], ["C", "2b", 0, 0, 0.5]], "relaxed_in": "r²SCAN", "starting_structure": "a calculated one from the Materials Project"}, "ground_state": {"method": "r²SCAN", "program": "dft", "energy_above_hull_meV_per_atom": 0, "magnetic_order": "none"}, "notes_on_the_results": {"notes": ["The bands are r²SCAN's, corrected by a fit to HSE06's own levels at 35 k-points. Near the edges the fit misses a point that is left out of it by about 7 meV, on average.", "The bands have a gap of 3.39 eV, against a gap of 2.74 eV in r²SCAN with spin–orbit coupling.", "Within 0.3 eV of their top, the valence bands have maxima at A (one valley), at Γ (one valley, 0.03 eV lower), at Γ (one valley, shared by 2 bands, 0.07 eV lower) and at Γ (one valley, 0.11 eV lower). Valleys with a barrier of under 15 meV between them count as one. Where two bands cross, the interpolation can make the crossing look like a valley.", "The sums count the calculated bands' states within 1.2 eV of the band edges, with BoltzTraP2's limit on the Fermi function's argument (fd._FD_XMAX) set to 60. For the second set, our script finds the mean squared velocity at each energy in bins of 0.005 meV, on up to eight randomly shifted k-meshes.", "BoltzTraP2 interpolated the bands from 274 k-points that symmetry leaves distinct, and misses further points near the edges by about 1 meV. The crystal's lattice planes lie up to 8.9 Å apart, so each k-point near a band edge was put on a line of 12 across the zone, at right angles to those planes. As a check, the sums were repeated with lines of half as many, with other random shifts. That changes the given tables of Seebeck coefficients and conductivities by 1% or less, with a coefficient's size taken as at least 86 μV/K and at most 500."]}, "run_times": {"this_property": ["r²SCAN+SOC single point with band energies, 4 runs (54 atoms, 24 k-points): from 25 s (bands at 5 k-points) to 1.7 min (bands at 68 k-points) on 16 vCPUs (AMD EPYC), summing to 4.4 min.", "Gaussian-process model of a hybrid's correction to the bands, 3 runs: 1 to 2 s each on 4 vCPUs (AMD EPYC), summing to 4 s.", "HSE06+SOC single point with band energies, 3 runs (54 atoms, 8 k-points, light settings): from 3.1 min (bands at 9 k-points) to 3.5 min (bands at 12 k-points) on 32 vCPUs (AMD EPYC), summing to 9.8 min.", "r²SCAN+SOC single point with band energies, 3 runs (54 atoms, 24 k-points, bands at 55 k-points): 2.2 to 2.3 min each on 16 vCPUs (Intel Xeon), summing to 6.8 min.", "BoltzTraP2, band interpolation and Boltzmann transport, 2 runs (54 atoms, 18 bands): 12 s (274 irreducible k-points) and 12 s (209 irreducible k-points) on 4 vCPUs (AMD EPYC).", "BoltzTraP2, band interpolation and search for valleys (54 atoms, 18 bands, 115 irreducible k-points): 2 s on 4 vCPUs (AMD EPYC).", "Together these used 8.2 vCPU-hours."]}}